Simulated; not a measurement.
{"formula": "TiNb3Sn2B2", "space_group": "P3m1", "property": "plasma frequency and Fermi velocity", "method": {"name": "r²SCAN", "program": "Our DFT code and BoltzTraP2 26.3.1", "known_error": "In our tests on 28 metals, its plasma frequencies missed the measured ones by 13% in the median and were mostly too high, most of all in the magnets Fe and FeSn, at 1.7 and 2.6 times the measured."}, "notes": ["BoltzTraP2 interpolated the bands from 1286 irreducible k-points. The sums over the Fermi surface are at 300 K, without spin–orbit coupling. The plasma frequency is Drude's, unscreened. All electrons are taken to have one mean free path λ, which isn't calculated. Correlations that make electrons heavier are left out."], "values": {"plasma_frequency_eV": 4.05, "rms_fermi_velocity_1e5_m_per_s": 4.58, "resistivity_times_mean_free_path_1e-16_ohm_m2": 15.8, "lowest_plasma_frequency_eV": 3.23, "highest_plasma_frequency_eV": 4.41, "resistivity_times_mean_free_path_along_best_axis_1e-16_ohm_m2": 13.3, "resistivity_times_mean_free_path_along_worst_axis_1e-16_ohm_m2": 26.0}, "structure": {"cell": {"a": 3.274, "c": 14.012}, "sites": [["Ti", "1a", 0, 0, 0], ["Nb", "1a", 0, 0, 0.3259], ["Nb", "1b", "1/3", "2/3", 0.5024], ["Nb", "1b", "1/3", "2/3", 0.8293], ["Sn", "1a", 0, 0, 0.6655], ["Sn", "1b", "1/3", "2/3", 0.1621], ["B", "1c", "2/3", "1/3", 0.414], ["B", "1c", "2/3", "1/3", 0.9171]], "relaxed_in": "r²SCAN", "starting_structure": "a calculated one from the Open Quantum Materials Database"}, "ground_state": {"method": "r²SCAN", "program": "our DFT code", "energy_above_hull_meV_per_atom": 49, "magnetic_order": "none"}, "repeats": [{"of": "a sum over the Fermi surface", "report": ["Fermi surface at 300 K, on the structure that our DFT code relaxed, by BoltzTraP2 on VASP's bands in r²SCAN without spin–orbit coupling.", "The plasma frequency is 4.41 eV in the ab plane and 3.23 along c, with a root mean square of 4.05. The root-mean-square velocity is 4.58 × 10⁵ m/s. On its own k-mesh and at 300 K, this sum has 0.49 states per eV and atom at the Fermi level.", "With one mean free path for all electrons, the resistivity times that path is 13.3 × 10⁻¹⁶ Ω m² in the ab plane and 26.0 along c, with a harmonic mean of 15.8.", "Each run chooses its own uniform k-mesh, which here has 14,112 points, so part of any difference from another run may be the mesh's."], "run_times": {"this_calculation": ["BoltzTraP2, band interpolation and Boltzmann transport, 4 runs (8 atoms, 6 bands): from 7 s (88 irreducible k-points) to 14 s (1,286 irreducible k-points) on 4 vCPUs (AMD EPYC), summing to 35 s."]}}], "notes_on_the_results": {"notes": ["The plasma frequency is 4.41 eV in the ab plane and 3.23 along c, with a root mean square of 4.05. On their own k-mesh, these sums have 0.49 states per eV and atom at the Fermi level.", "The resistivity times λ is 13.3 × 10⁻¹⁶ Ω m² in the ab plane and 26.0 along c, with a harmonic mean of 15.8."]}, "run_times": {"this_property": ["Our DFT code, r²SCAN single point with band energies (8 atoms, 432 k-points, bands at 88 k-points): 21 s on 4 vCPUs (AMD EPYC).", "Our DFT code, r²SCAN single point with band energies, 6 runs (8 atoms, 432 k-points): from 9 s (bands at 198 k-points) to 28 s (bands at 1,286 k-points) on 16 vCPUs (AMD EPYC), summing to 1.7 min.", "BoltzTraP2, band interpolation and Boltzmann transport, 4 runs (8 atoms, 6 bands): from 7 s (88 irreducible k-points) to 16 s (1,286 irreducible k-points) on 4 vCPUs (AMD EPYC), summing to 37 s.", "Together these used 31 vCPU-minutes."]}}